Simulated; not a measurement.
{"material": "amorphous SiO₂/largely crystalline HfO₂ with an oxide layer of Ge, at 3.6×10¹⁴ cations/cm²", "family": "thinner and thicker dipole layers between amorphous silica and largely crystalline hafnia", "design": {"dopant": "Ge", "codopant": null, "share": 50, "cations": 4}, "added_cations_1e14_per_cm2": {"Ge": 3.63}, "method": "Learned potentials made this structure. NEP89 quenched the two films, and PET-MAD relaxed them, and then, with every mass set to 25 u, melted the middle of the stack at 5000 K, held it at 3200 K for 4.5 ps, cooled it to 1400 K in 9 ps and then to 100 K, and relaxed it. r²SCAN at 500 eV (PAW, Γ point, dipole correction) then relaxed it for up to 12 steps, towards 0.12 eV/Å. Atoms tagged 0 stayed where the potentials put them, and those tagged 2 moved as one body. The undoped stacks' and crystalline oxides' values were calculated beforehand in the DFT code, with the same PAW files. A threshold shift is the vacuum step of a blank, which is the same stack with a layer of HfO₂, less this stack's. The blank's layer has as many cations as this one. What HSE06 adds to the blank is taken from a blank with eight. No cell was tested for whether bonds still join the silica to the hafnia.", "check_against_measurements": "At this dose the method failed its check. With La, Al and Y, mean shifts from the blank were 0.165 V off, where predicting no shift gives 0.166, though the three came out in the measured order. From the stack with no layer, which wasn't the check's zero, they were 0.05 V off. The measured values were interpolated or scaled from other doses, and the other elements and quantities are unchecked at this one. No measured shift was compared for Ge.", "limits": "There is no silicon channel, gate metal or fixed charge, and the layer was put at the interface by hand. The potentials have no explicit long-range electrostatics. PET-MAD's energies favour large dipoles more than r²SCAN's do, so it probably exaggerates differences between layers. The slab's free faces can set its gap. The melt's height is fixed by an assumed volume for each oxide, which the added thickness mostly repeats.", "note": "This is one small glass. Its step scatters from glass to glass by 0.6 to 1.2 V, depending on the layer, so only the mean of many is a prediction. A state's shares are as the DFT code divides it among the atoms, and another division would give other shares.", "zero_of_the_shifts": "The blank only adds HfO₂ to HfO₂, which should shift nothing, yet its vacuum step lies 0.21 ± 0.05 V from that of the stack with no layer, for an unknown cause. So the zero of these shifts is unsure by about that much, and those from the blank were mostly more negative than the measured ones.", "threshold_shift_of_all_cells_V": {"mean": 0.013, "standard_error": 0.075, "cells": 125, "mean_from_the_stack_with_no_layer": 0.232}, "r2SCAN": {"vacuum_step_hafnia_less_silica_eV": -0.675, "slab_gap_eV": 3.734, "highest_filled_state_shares": {"Si": 0.0, "O": 0.95, "Hf": 0.05, "Ge": 0.0}, "lowest_empty_state_shares": {"Si": 0.04, "O": 0.58, "Hf": 0.12, "Ge": 0.25}, "threshold_shift_V": -1.264, "largest_force_left_eV_per_angstrom": 0.096, "dopants": {"Ge": {"effective_coordination_number": 3.95, "oxygen_bond_angstrom": 1.76, "share_of_its_oxygens_on_Si": 0.4, "share_of_its_oxygens_on_Hf": 0.53}}, "Si_O_Si_bridges": 45, "oxygens_on_one_Si": 6, "O_O_bonds": 0}, "structure_from_the_learned_potentials": {"cell_angstrom": [10.5, 10.5, 28.0], "elements": "Si O O Si O O O O O O O O O O Si O O O O Si O Si O Si O O O Si O O Si O Si Si O O O O O Si O O Si Si Si Si Si O O O O O O Si Si O O O Si Si Si Si O O O O O O Si Si O O O O O Hf O O Hf Hf O O O Hf Hf O Hf O Hf O O Hf O O O O O O O O O O Hf Hf O Hf O Hf Hf Hf O O Hf O O O O O O O O Hf O O O O O O Hf O O Hf O Hf Hf O Hf O Hf Hf Hf O O O O Ge O O O O O O Ge Ge Ge O", "tags": "011000001100101101111111010100100110011011101011111001101100001100000110122221121212221222111222221221211121111121112211121121211222111122212122111111111111", "positions_angstrom": [[5.218, 5.362, 8.068], [0.588, 6.288, 11.74], [7.679, 3.814, 9.0], [4.324, 3.213, 6.179], [1.137, 1.319, 5.994], [6.629, 0.207, 6.197], [0.399, 10.289, 8.149], [4.559, 6.758, 7.508], [1.434, 5.253, 9.374], [3.054, 10.35, 13.34], [2.836, 3.386, 5.537], [2.194, 7.564, 6.724], [0.999, 8.009, 9.808], [7.838, 1.337, 8.314], [1.284, 3.62, 9.212], [9.091, 5.437, 10.397], [4.456, 1.588, 6.307], [9.222, 9.233, 10.049], [5.312, 6.763, 11.969], [8.976, 1.428, 12.046], [5.304, 5.553, 9.648], [4.5, 9.716, 9.484], [3.823, 0.008, 10.724], [5.377, 2.976, 11.665], [0.028, 6.51, 5.576], [8.257, 10.498, 12.202], [10.154, 7.907, 7.73], [9.861, 5.238, 11.828], [5.563, 3.87, 5.302], [4.366, 4.037, 7.601], [1.02, 2.53, 11.791], [4.326, 9.26, 6.356], [7.028, 4.199, 6.004], [9.108, 4.534, 9.028], [9.971, 8.67, 12.631], [3.38, 8.829, 8.72], [7.637, 2.713, 6.213], [5.61, 8.697, 10.102], [4.826, 1.668, 12.479], [1.472, 2.885, 6.273], [3.054, 6.54, 10.831], [7.536, 8.056, 11.751], [5.933, 8.232, 11.633], [0.607, 7.782, 6.406], [1.494, 6.571, 10.394], [0.201, 0.11, 6.527], [8.773, 9.076, 11.612], [4.298, 4.208, 11.551], [0.052, 1.221, 11.698], [6.597, 3.689, 12.466], [5.35, 9.439, 12.567], [1.792, 2.91, 7.865], [9.182, 0.542, 6.216], [4.457, 5.744, 11.023], [7.361, 2.332, 9.525], [9.522, 5.233, 7.626], [5.862, 2.407, 10.187], [1.917, 2.805, 10.471], [10.381, 8.952, 8.962], [7.81, 1.194, 6.712], [5.103, 0.162, 6.749], [3.623, 8.076, 7.295], [10.192, 3.346, 9.216], [8.311, 2.114, 10.786], [5.194, 0.178, 8.356], [0.514, 9.245, 5.692], [6.644, 5.122, 7.299], [0.252, 3.848, 5.8], [9.777, 5.136, 6.038], [4.271, 0.138, 12.293], [1.885, 2.329, 13.121], [8.309, 4.967, 5.317], [0.52, 1.752, 18.2], [5.512, 8.479, 20.873], [5.513, 5.76, 20.688], [2.015, 7.015, 22.27], [2.014, 5.761, 20.688], [9.102, 10.129, 17.016], [8.757, 6.564, 15.412], [5.51, 1.759, 22.262], [6.76, 6.467, 15.071], [3.76, 0.466, 22.626], [3.611, 7.036, 18.491], [7.261, 9.597, 21.159], [0.262, 4.352, 21.176], [2.009, 3.234, 20.88], [4.009, 8.515, 17.21], [7.258, 2.907, 22.696], [9.009, 1.759, 22.264], [9.012, 3.238, 20.883], [7.13, 1.863, 18.705], [3.741, 3.151, 16.343], [8.212, 8.838, 14.88], [7.261, 8.161, 22.692], [2.005, 0.511, 20.675], [9.016, 5.766, 20.695], [9.008, 0.512, 20.675], [2.014, 8.481, 20.872], [0.926, 7.002, 18.001], [0.259, 2.906, 22.698], [5.51, 0.508, 20.674], [3.531, 1.797, 18.207], [3.762, 4.349, 21.169], [2.05, 0.483, 18.548], [8.862, 5.27, 13.176], [5.442, 5.927, 18.679], [3.763, 8.163, 22.691], [2.134, 5.601, 18.629], [7.08, 3.415, 17.274], [0.128, 3.657, 17.306], [7.054, 4.641, 18.896], [3.87, 4.578, 19.106], [5.512, 7.013, 22.271], [2.078, 9.482, 17.086], [5.517, 2.246, 16.804], [3.864, 9.833, 19.005], [7.258, 0.465, 22.631], [3.765, 5.718, 22.643], [7.389, 3.895, 15.27], [4.132, 7.237, 15.672], [5.977, 7.631, 17.752], [3.763, 9.598, 21.155], [7.323, 9.864, 18.881], [0.361, 4.497, 19.024], [7.263, 5.718, 22.649], [8.716, 7.478, 17.179], [9.013, 8.484, 20.881], [0.222, 9.801, 19.026], [9.012, 0.904, 18.544], [5.512, 3.234, 20.877], [0.27, 5.719, 22.652], [2.008, 1.759, 22.263], [8.923, 2.568, 17.212], [5.375, 0.828, 18.444], [7.339, 8.998, 17.028], [0.036, 3.792, 11.96], [0.264, 9.6, 21.157], [0.257, 0.465, 22.632], [9.015, 7.016, 22.277], [0.159, 8.578, 17.322], [7.261, 4.352, 21.174], [2.108, 4.215, 17.016], [3.76, 2.907, 22.692], [0.267, 8.162, 22.691], [5.467, 9.992, 16.863], [5.146, 5.83, 15.39], [0.392, 0.151, 14.556], [8.784, 2.278, 13.413], [5.373, 4.883, 16.938], [9.732, 5.042, 16.167], [2.645, 1.675, 15.576], [0.046, 7.899, 15.289], [7.865, 3.751, 13.648], [1.946, 0.924, 14.173], [9.857, 9.22, 14.312], [4.238, 4.431, 14.808]]}, "structure_after_r2SCAN": {"cell_angstrom": [10.5, 10.5, 28.0], "elements": "Si O O Si O O O O O O O O O O Si O O O O Si O Si O Si O O O Si O O Si O Si Si O O O O O Si O O Si Si Si Si Si O O O O O O Si Si O O O Si Si Si Si O O O O O O Si Si O O O O O Hf O O Hf Hf O O O Hf Hf O Hf O Hf O O Hf O O O O O O O O O O Hf Hf O Hf O Hf Hf Hf O O Hf O O O O O O O O Hf O O O O O O Hf O O Hf O Hf Hf O Hf O Hf Hf Hf O O O O Ge O O O O O O Ge Ge Ge O", "tags": "011000001100101101111111010100100110011011101011111001101100001100000110122221121212221222111222221221211121111121112211121121211222111122212122111111111111", "positions_angstrom": [[5.218, 5.362, 8.068], [0.748, 6.288, 11.725], [7.744, 3.826, 9.033], [4.324, 3.213, 6.179], [1.137, 1.319, 5.994], [6.629, 0.207, 6.197], [0.399, 10.289, 8.149], [4.559, 6.758, 7.508], [1.52, 5.288, 9.332], [3.266, 10.349, 13.343], [2.836, 3.386, 5.537], [2.194, 7.564, 6.724], [1.025, 8.019, 9.79], [7.838, 1.337, 8.314], [1.356, 3.653, 9.21], [9.214, 5.468, 10.388], [4.456, 1.588, 6.307], [9.23, 9.248, 10.028], [5.407, 6.776, 11.962], [9.125, 1.395, 11.992], [5.358, 5.537, 9.641], [4.533, 9.696, 9.48], [3.931, 0.018, 10.738], [5.509, 3.014, 11.694], [0.028, 6.51, 5.576], [8.407, 10.479, 12.228], [10.154, 7.907, 7.73], [10.031, 5.242, 11.785], [5.563, 3.87, 5.302], [4.366, 4.037, 7.601], [1.166, 2.523, 11.753], [4.326, 9.26, 6.356], [7.028, 4.199, 6.004], [9.17, 4.543, 9.04], [10.138, 8.652, 12.53], [3.38, 8.829, 8.72], [7.637, 2.713, 6.213], [5.654, 8.667, 10.068], [4.997, 1.685, 12.497], [1.472, 2.885, 6.273], [3.16, 6.567, 10.786], [7.641, 8.035, 11.715], [6.042, 8.229, 11.595], [0.607, 7.782, 6.406], [1.596, 6.604, 10.359], [0.201, 0.11, 6.527], [8.872, 9.06, 11.61], [4.416, 4.235, 11.601], [0.198, 1.218, 11.613], [6.779, 3.722, 12.424], [5.538, 9.467, 12.525], [1.792, 2.91, 7.865], [9.182, 0.542, 6.216], [4.546, 5.756, 11.029], [7.421, 2.337, 9.534], [9.522, 5.233, 7.626], [5.935, 2.436, 10.204], [2.051, 2.841, 10.434], [10.381, 8.952, 8.962], [7.81, 1.194, 6.712], [5.103, 0.162, 6.749], [3.623, 8.076, 7.295], [10.265, 3.373, 9.24], [8.404, 2.049, 10.749], [5.194, 0.178, 8.356], [0.514, 9.245, 5.692], [6.644, 5.122, 7.299], [0.252, 3.848, 5.8], [9.777, 5.136, 6.038], [4.452, 0.157, 12.282], [2.041, 2.323, 13.074], [8.309, 4.967, 5.317], [1.003, 1.686, 18.067], [6.015, 8.423, 20.714], [6.016, 5.704, 20.53], [2.518, 6.959, 22.112], [2.517, 5.705, 20.53], [9.581, 10.076, 16.88], [9.202, 6.448, 15.323], [6.013, 1.703, 22.103], [7.191, 6.427, 14.954], [4.263, 0.41, 22.468], [4.091, 6.996, 18.353], [7.764, 9.541, 21.0], [0.765, 4.296, 21.018], [2.512, 3.178, 20.721], [4.479, 8.453, 17.05], [7.761, 2.851, 22.538], [9.512, 1.703, 22.106], [9.514, 3.182, 20.725], [7.61, 1.799, 18.587], [4.205, 3.11, 16.26], [8.516, 8.875, 14.816], [7.764, 8.105, 22.534], [2.508, 0.455, 20.517], [9.519, 5.71, 20.536], [9.511, 0.456, 20.517], [2.517, 8.425, 20.714], [1.42, 6.94, 17.774], [0.762, 2.85, 22.539], [6.013, 0.452, 20.516], [4.004, 1.736, 18.072], [4.264, 4.293, 21.01], [2.532, 0.412, 18.389], [9.065, 5.275, 13.13], [5.913, 5.888, 18.535], [4.266, 8.107, 22.533], [2.617, 5.564, 18.478], [7.552, 3.346, 17.19], [0.64, 3.573, 17.157], [7.541, 4.613, 18.751], [4.355, 4.52, 18.944], [6.016, 6.957, 22.113], [2.556, 9.431, 16.897], [5.983, 2.184, 16.687], [4.345, 9.772, 18.844], [7.761, 0.409, 22.473], [4.268, 5.662, 22.485], [7.776, 3.897, 15.219], [4.565, 7.154, 15.53], [6.436, 7.578, 17.585], [4.266, 9.542, 20.996], [7.802, 9.811, 18.732], [0.858, 4.432, 18.862], [7.766, 5.662, 22.49], [9.18, 7.42, 17.048], [9.516, 8.428, 20.722], [0.729, 9.721, 18.86], [9.494, 0.846, 18.399], [6.015, 3.178, 20.718], [0.773, 5.663, 22.493], [2.511, 1.703, 22.105], [9.4, 2.527, 17.1], [5.861, 0.756, 18.297], [7.796, 8.942, 16.868], [0.184, 3.788, 11.915], [0.766, 9.544, 20.998], [0.76, 0.409, 22.473], [9.518, 6.96, 22.118], [0.634, 8.525, 17.154], [7.764, 4.296, 21.015], [2.596, 4.211, 16.87], [4.262, 2.851, 22.534], [0.77, 8.106, 22.532], [5.931, 9.938, 16.704], [5.593, 5.756, 15.256], [0.64, 0.144, 14.466], [8.966, 2.27, 13.341], [5.795, 4.825, 16.816], [10.22, 4.955, 16.009], [2.917, 1.718, 15.524], [0.402, 7.85, 15.093], [8.085, 3.756, 13.567], [2.184, 0.947, 14.154], [10.141, 9.197, 14.216], [4.712, 4.333, 14.674]]}, "run_times": ["melt and quench of 2 cells with the learned potential PET-MAD, 64 runs (156 atoms): 2,518 to 5,607 s each on 4 vCPUs (AMD EPYC, Intel Xeon).", "r²SCAN relaxation, 128 runs (156 atoms): 89 to 1,239 s each on 16 vCPUs (AMD EPYC, Intel Xeon).", "HSE06 single point, 3 runs (156 atoms): 444 to 1,556 s each on 16 vCPUs (AMD EPYC, Intel Xeon)."]}